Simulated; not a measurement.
{"formula": "Fe3O3(PO4)", "space_group": "R3m", "property": "surface energy and band edges", "of": {"face": "(0 2 -2 1)", "terminations": ["half a plane of O, with O at 0.89 Å and Fe2O2 at 1.15 Å beneath it as cut", "half a plane of O, with 2 O at 0.78 Å beneath it as cut"]}, "method": {"name": "r²SCAN+U (U = 2.5 eV on Fe) on a slab", "program": "dft"}, "notes": ["The cut leaves half of one plane on each side, and a face that ends in a whole plane can have very different values.", "The cut breaks 8.5 Fe–O (1.92 to 2.18 Å) and 1.2 P–O (1.52 Å) bonds per nm², for the two new faces together.", "The slab's two sides differ, so its energy and stress are their means, and any pair of numbers is in the order of the terminations.", "With a U, the d or f electrons at a face may have several states, and no other was sought.", "The slab is bare and stoichiometric. A learned potential (PET-OMat) chose its cut.", "The remaining notes are on the crystal's structure and ground state.", "In our tests on oxides, the gap in r²SCAN with a U missed measured ones by 0.5 eV on average, and was about as often too wide as too narrow.", "r²SCAN+U can choose the wrong magnetic order, or give one to a crystal that really has none."], "caution": "Some of these results are doubtful; see the notes after them.", "values": {"mean_surface_energy_J_per_m2": null, "ionisation_energy_eV": null, "electron_affinity_eV": null}, "structure": {"cell": {"a": 8.03, "c": 6.871}, "sites": [["Fe", "9b", 0.1298, 0.8702, 0], ["P", "3a", 0, 0, 0.5922], ["O", "3a", 0, 0, 0.8223], ["O", "9b", 0.2066, 0.7934, 0.7745], ["O", "9b", 0.2283, 0.7717, 0.1966]], "relaxed_in": "r²SCAN+U (U = 2.5 eV on Fe)", "starting_structure": "a measured one from the Crystallography Open Database", "slab": {"atoms": 132, "thickness_A": 18.6, "surface_cell": {"a": 6.52, "b": 13.03, "gamma": 103.9}}}, "ground_state": {"method": "r²SCAN+U", "program": "dft", "energy_above_hull_meV_per_atom": 6, "magnetic_order": "antiferromagnetic"}, "notes_on_the_results": {"notes": ["As cut, the slab has an electric field inside, from a polar cut or from charge that passes between its sides, and it wasn't relaxed. Another termination of this face needn't have one. Such a field tilts a slab's levels, and makes its energy depend on its thickness. So its figures are unreliable, and none is given as a value."], "on_the_method": {"known_error": "None applies, since it gives no value."}}, "run_times": {"this_property": ["The learned potential PET-OMat, first guess at the structure, which DFT may not use (22 atoms): 8 s on 4 vCPUs (AMD EPYC).", "The learned potential PET-OMat, screening and relaxations of candidate slabs, 6 runs: from 14 s (at most 96 atoms) to 7.2 min (at most 200 atoms, 7 faces) on 16 vCPUs, summing to 22 min.", "r²SCAN+U single point, 16 runs (spin-polarised): from 20 s (44 atoms, 32 k-points) to 14 min (176 atoms, 4 k-points, cell with vacuum) on 16 vCPUs (AMD EPYC), summing to 81 min.", "r²SCAN+U single point, 4 runs (22 atoms, spin-polarised): from 20 s (4×4×4 k-mesh) to 49 s (60 k-points) on 4 vCPUs (AMD EPYC), summing to 2.2 min.", "r²SCAN+U single point, 5 runs (spin-polarised, cell with vacuum): from 6.2 min (110 atoms, 63 k-points) to 39 min (176 atoms, 36 k-points) on 32 vCPUs (AMD EPYC), summing to 2.1 h.", "r²SCAN+U relaxation in a fixed cell, 4 runs (spin-polarised, cell with vacuum): from 97 s (66 atoms, 6 k-points, 6 steps) to 7.7 min (66 atoms, 30 k-points, 5 steps) on 16 vCPUs (AMD EPYC), summing to 17 min.", "r²SCAN+U relaxation in a fixed cell (110 atoms, 30 k-points, spin-polarised, cell with vacuum, 7 steps): 15 min on 32 vCPUs (AMD EPYC).", "HSE06 single point (22 atoms, 32 k-points, spin-polarised): 26 s on 16 vCPUs (AMD EPYC).", "r²SCAN+U single point with band energies (22 atoms, 32 k-points, bands at 1 k-point, spin-polarised): 17 s on 4 vCPUs (AMD EPYC).", "r²SCAN+U single point with band energies (110 atoms, 8 k-points, bands at 17 k-points, spin-polarised, cell with vacuum): 5.7 min on 16 vCPUs (AMD EPYC).", "HSE06 single point, unfinished, 2 runs (66 atoms, spin-polarised, cell with vacuum): 5.0 h (4 k-points) and 7.6 h (12 k-points) on 16 vCPUs (AMD EPYC).", "Together these used 311 vCPU-hours.", "These runs were for 6 cuts of its faces together."]}}